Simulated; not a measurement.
{"formula": "ZrAuZnGa", "space_group": "Pmmm", "property": "plasma frequency and Fermi velocity", "method": {"name": "r²SCAN", "program": "The DFT code and BoltzTraP2 26.3.1", "known_error": "In our tests on 28 metals, its plasma frequencies missed the measured ones by 13% in the median and were mostly too high, most of all in the magnets Fe and FeSn, at 1.7 and 2.6 times the measured."}, "notes": ["BoltzTraP2 interpolated the bands from 468 irreducible k-points. The sums over the Fermi surface are at 300 K, without spin–orbit coupling. The plasma frequency is Drude's, unscreened. All electrons are taken to have one mean free path λ, which isn't calculated. Correlations that make electrons heavier are left out."], "structure": {"cell": {"a": 4.047, "b": 4.027, "c": 4.242}, "sites": [["Zr", "1a", 0, 0, 0], ["Au", "1d", 0.5, 0, 0.5], ["Zn", "1g", 0, 0.5, 0.5], ["Ga", "1f", 0.5, 0.5, 0]], "relaxed_in": "r²SCAN", "starting_structure": "a calculated one from the Alexandria database"}, "values": {"plasma_frequency_eV": 5.2, "rms_fermi_velocity_1e5_m_per_s": 6.41, "resistivity_times_mean_free_path_1e-16_ohm_m2": 12.3, "lowest_plasma_frequency_eV": 4.97, "highest_plasma_frequency_eV": 5.45, "resistivity_times_mean_free_path_along_best_axis_1e-16_ohm_m2": 11.3, "resistivity_times_mean_free_path_along_worst_axis_1e-16_ohm_m2": 13.5}, "ground_state": {"method": "r²SCAN", "program": "dft", "energy_above_hull_meV_per_atom": 66, "magnetic_order": "none"}, "notes_on_the_results": {"notes": ["The plasma frequency is 5.45 eV along c, 5.17 along a and 4.97 along b, with a root mean square of 5.20. On their own k-mesh, these sums have 0.44 states per eV and atom at the Fermi level.", "The resistivity times λ is 11.3 × 10⁻¹⁶ Ω m² along c, 12.2 along a and 13.5 along b, with a harmonic mean of 12.3."]}, "run_times": {"this_property": ["r²SCAN single point with band energies, 3 runs (4 atoms, 640 k-points): from 13 s (bands at 189 k-points) to 27 s (bands at 320 k-points) on 4 vCPUs (Intel Xeon), summing to 56 s.", "BoltzTraP2, band interpolation and Boltzmann transport, 2 runs (4 atoms, 5 bands): 9 s (189 irreducible k-points) and 10 s (468 irreducible k-points) on 4 vCPUs (AMD EPYC).", "Together these used 5.0 vCPU-minutes."]}}